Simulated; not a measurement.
{"formula": "Rh2ZnGa", "space_group": "P4/mmm", "property": "relaxed structure and formation energy", "method": {"name": "r²SCAN", "program": "dft", "known_error": "On alloys and other crystals with few anions or none in our tests, it missed measured formation enthalpies by 0.05 eV per atom and volumes by 1.5% on average. Its competing phases and elements may have used any of our builds. Put on one zero, their energies agreed within 0.13 meV per atom in nine of ten, but about one magnetic run in fifty ended in another state."}, "notes": ["A learned potential took the relaxation's first steps, and DFT finished it. No distortion of lower symmetry was looked for, except any that an order of spins or orbitals brings, so the crystal may be unstable against one.", "The hull is built from a list of measured and predicted phases of these elements, in the same method. Most of those were relaxed by a learned potential and then loosely by DFT, which in a few left the potential's cell as it was.", "In our tests the cohesive energies of 22 transition metals missed by 0.4 eV per atom on average, and a compound carries its elements' errors in proportion.", "The states at the Fermi level are averaged over about 0.1 eV.", "The formation energy is relative to fcc Rh, hcp Zn and α-Ga."], "structure": {"cell": {"a": 4.227, "c": 2.988}, "sites": [["Rh", "2e", 0, 0.5, 0.5], ["Zn", "1a", 0, 0, 0], ["Ga", "1c", 0.5, 0.5, 0]], "relaxed_in": "r²SCAN", "before_relaxation": {"source": "a calculated one from the Open Quantum Materials Database", "space_group": "P4/mmm", "cell": {"a": 4.277, "c": 3.022}, "sites": [["Rh", "2e", 0, 0.5, 0.5], ["Zn", "1a", 0, 0, 0], ["Ga", "1c", 0.5, 0.5, 0]]}}, "values": {"formation_energy_eV_per_atom": -0.664, "energy_above_hull_meV_per_atom": 12, "cohesive_energy_eV_per_atom": 4.46, "band_gap_eV": 0.0, "states_at_fermi_level_per_eV_per_atom": 0.27, "unenhanced_sommerfeld_coefficient_mJ_per_K2_per_mol_of_atoms": 0.64, "density_g_per_cm3": 10.6, "volume_Å3_per_atom": 13.35, "magnetic_order": "none", "dimensions_of_bonding": 3, "is_polar": false, "nearest_neighbours_Å": {"Rh–Ga": 2.59, "Rh–Zn": 2.59}, "neighbours": {"Rh": "4 Zn at 2.59 Å, 4 Ga at 2.59 Å and 6 Rh at 2.99 Å", "Zn": "8 Rh at 2.59 Å, 2 Zn at 2.99 Å and 4 Ga at 2.99 Å", "Ga": "8 Rh at 2.59 Å, 2 Ga at 2.99 Å and 4 Zn at 2.99 Å"}, "lowest_mixture_of_other_formulas": [{"formula": "Rh3ZnGa2", "space_group": "P-3m1", "share_of_atoms": 0.5, "formation_energy_eV_per_atom": -0.719, "structure_is_by_analogy": true}, {"formula": "Rh3Zn2Ga", "space_group": "P-3m1", "share_of_atoms": 0.5, "formation_energy_eV_per_atom": -0.604, "structure_is_by_analogy": true}], "energy_above_that_mixture_meV_per_atom": -3}, "notes_on_the_results": {"notes": ["The crystal lies 12 meV per atom above another structure of this formula, one from the Materials Project in space group Fm-3m. That structure has a formation energy of −0.676 eV per atom and 13.3 Å³ per atom, and is listed with 4 atoms in its primitive cell. On its own mesh of k-points, that structure's gap is zero in r²SCAN.", "No lower state came from starting with parallel spins."]}, "run_times": {"relaxation_and_ground_state": ["The learned potential PET-MAD, first guess at the structure, which DFT may not use (4 atoms): 11 s on 4 vCPUs (AMD EPYC).", "r²SCAN single point, 4 runs (4 atoms): from 6 s to 11 s (both of those: 588 k-points, spin-polarised, light settings) on 4 vCPUs, summing to 33 s.", "r²SCAN relaxation (4 atoms, 686 k-points, 5 steps): 18 s on 4 vCPUs (Intel Xeon).", "r²SCAN relaxation (4 atoms, 3,872 k-points, 4 steps): 9 s on 16 vCPUs (AMD EPYC).", "r²SCAN single point with band energies (4 atoms, 784 k-points, bands at 354 k-points): 19 s on 4 vCPUs (Intel Xeon).", "Together these used 7.8 vCPU-minutes."]}}